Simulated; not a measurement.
{"material": "amorphous Hf₂Si₂O₅N₂", "defect": "interstitial Li", "method": "These results are calculated by density functional theory, in the hybrid HSE06 unless a key names another functional. The film is modelled by 6 periodic cells, with no surface, which were chosen from 12 for a low energy, a wide gap and few dangling bonds. First the learned potential PET-MAD-S 1.6 quenched them from the melt at about 70 K/ps, with springs to keep hot anions from pairing. r²SCAN then aged each by keeping whichever of over 100 local disturbances lowered it, and r²SCAN+rVV10 relaxed it to zero stress. Plain r²SCAN then relaxed its atoms once more. Each site is a random hollow of a cell. The film only relaxes about the defect, and isn't melted or annealed with it, so an impurity that was there during growth may be bonded otherwise. The search can move the defect by a bond or more, and to another place at each charge. Our plane-wave PAW DFT code relaxed each charge at fixed volume and spin, first in r²SCAN (500 eV) from distorted starts and from the neighbouring charges' structures, and then in HSE06 (450 eV) from the best of those, at Γ. Spin–orbit coupling and zero-point motion are left out. Charged cells have Kumagai and Oba's correction, and vertical levels that of Gake et al., both in our own code, with the film's dielectric constants from perturbation theory in r²SCAN, at Γ in one to three of its cells.", "known_error": "In our tests, mostly on vacancies, H and main-group guests in oxides and nitrides, a site's thermodynamic level in HSE06 moved by 0.05 eV in VASP at the same structures (root mean square), by 0.2 in a cell four times as large, and by 0.2 with 60% more starts, which moved a mean of six sites by 0.1. Most hardly moved, and a few by 1 eV or more. Those starts moved HSE06's vertical levels by 0.4 eV, and formation energies in both HSE06 and r²SCAN by 0.2, apart from two sites in Si₃N₄. Where we compared them, HSE06's gaps of such cells lay from about 1.5 eV under measured ones (SiO₂ and AlN) to about 1 over (Nb₂O₅), so whether a level near an edge is in a real film's gap isn't settled.", "check_against_measurements": "We found no measured level of an identified defect in an amorphous nitride. In HSE06, eleven vertical levels in amorphous oxides were 0.9 eV from measured absorption, photoemission and detrapping energies (root mean square), which misses our bar of 0.6, though an absorption also has the attraction that these leave out. The error in a change was 1.2 eV, against 2.1 for predicting none. HSE06's thermodynamic levels in two silicate glasses failed against redox potentials in melts: under 80% of pairs were in order, and changes were worse than predicting none. A melt compensates each charge and these cells don't, and the errors follow the defect's charge, by about 1 eV for each unit.", "definitions": "A level is the Fermi level at which two relaxed charges are equal in energy, whatever barrier lies between them. A vertical level keeps the atoms of its first charge, and has no attraction between electron and hole. Each method's edges are its own highest filled and lowest empty levels of the same cell with nothing added. They can be tail states, and they and the film's own traps can lie on the miscoordinated atoms that a fast quench leaves. U is the level at which a charge gains an electron less that at which it loses one. It is given only at sites where every carrier is on or beside the defect, and the spin on the Li changes in both steps with no bond between anions made or broken, so its mean needn't be the difference of the mean levels. A carrier counts as spread if under about half of it lies in a sphere of 15 atoms' volume. So small a cell can't hold a shallow, hydrogen-like state. A state with no unpaired electron is spin-restricted. Each method has its own state of each charge, which is the lowest that it found, except that one with a spread carrier has to be 0.7 eV lower to count, and one with a carrier trapped elsewhere 0.5 eV. Charges that weren't tried can be lower, as the film itself can trap further carriers. A bond is any contact within 0.45 Å of the covalent radii's sum that no third atom bridges at over 80°. Formation energies have the Fermi level at the method's own valence edge, and exchange atoms with bcc Li. They leave out what the glass itself gained, where undoing the defect shows a gain. If the Li held all the change, its formal valence would be the charge. An atom's spin or share is that in its Voronoi cell.", "charges_tried": ["+1", "0"], "site": "2 of 6", "place_angstrom": [6.22, 8.79, 9.07], "the_host_cells_atoms_by_number_of_bonds_in_r2scan": {"Hf": {"5": 5, "6": 8, "7": 7}, "N": {"3": 13, "4": 7}, "O": {"2": 19, "3": 27, "4": 4}, "Si": {"4": 20}}, "structure_before_relaxing_made_from_the_r2scan_host": {"lattice_angstrom": [[11.455, 0.449, -0.121], [0.453, 11.034, -0.232], [-0.119, -0.224, 11.105]], "positions_angstrom": {"Hf1": [3.42, 9.98, 8.93], "Hf2": [8.61, 2.33, 2.65], "Hf3": [7.91, 3.06, 6.14], "Hf4": [0.25, 1.92, 4.17], "Hf5": [-0.2, 7.0, 1.95], "Hf6": [10.84, 3.93, 0.81], "Hf7": [9.55, 0.52, 7.88], "Hf8": [0.76, 9.98, 2.59], "Hf9": [3.11, 8.39, 0.63], "Hf10": [9.37, 10.28, 3.95], "Hf11": [5.69, 11.09, 10.83], "Hf12": [2.98, 0.39, 5.94], "Hf13": [1.41, 6.32, 4.52], "Hf14": [5.5, 1.24, 3.21], "Hf15": [6.29, 0.53, 7.94], "Hf16": [3.27, 5.1, 10.76], "Hf17": [2.29, 0.94, 0.86], "Hf18": [9.76, 4.88, 4.41], "Hf19": [0.36, 7.86, 10.0], "Hf20": [6.05, 4.34, 3.21], "N21": [8.46, 10.96, 8.68], "N22": [3.08, 7.4, 5.21], "N23": [2.16, 9.98, 4.39], "N24": [2.19, 0.65, 9.81], "N25": [6.29, 5.25, 1.44], "N26": [8.78, 5.88, 8.66], "N27": [7.44, 10.06, -0.13], "N28": [10.71, 1.06, 9.57], "N29": [4.09, 0.1, 4.29], "N30": [2.78, 10.25, 1.85], "N31": [2.93, 9.82, 6.92], "N32": [2.13, 4.4, 4.07], "N33": [8.01, 3.86, 4.06], "N34": [10.63, 3.36, 5.56], "N35": [4.58, 7.02, 0.16], "N36": [9.26, 3.08, 7.87], "N37": [-0.98, 0.41, 3.71], "N38": [7.49, 3.8, 10.07], "N39": [7.73, 6.61, -0.03], "N40": [6.3, 3.1, 7.65], "O41": [0.54, 2.04, 8.01], "O42": [11.2, 4.92, 7.79], "O43": [0.82, 2.33, 11.0], "O44": [6.53, 8.11, 1.75], "O45": [3.91, 3.89, 6.26], "O46": [6.66, 2.59, 2.12], "O47": [4.42, 1.39, 6.95], "O48": [11.1, 9.52, 8.19], "O49": [9.49, 1.88, 0.83], "O50": [5.96, 2.63, 5.14], "O51": [1.79, 2.24, 2.57], "O52": [4.78, 4.09, 9.86], "O53": [4.21, 9.72, 10.9], "O54": [8.69, 5.34, 6.08], "O55": [2.98, 4.32, 1.33], "O56": [10.85, 6.48, 3.82], "O57": [11.58, 5.56, 1.39], "O58": [7.63, 0.85, 3.7], "O59": [8.05, 1.13, 6.52], "O60": [10.55, 3.53, 2.95], "O61": [0.82, 8.05, 5.99], "O62": [8.17, 8.98, 4.8], "O63": [8.71, 8.35, 9.28], "O64": [10.08, 4.25, 10.18], "O65": [1.64, 4.99, 6.46], "O66": [6.53, 10.06, 6.5], "O67": [4.14, 8.42, 3.0], "O68": [2.09, 8.86, 9.95], "O69": [10.26, 7.17, 10.86], "O70": [8.84, 4.33, 1.4], "O71": [5.84, 1.65, 9.82], "O72": [10.96, 9.1, 3.27], "O73": [1.96, 2.2, 5.59], "O74": [1.64, 7.04, 2.75], "O75": [5.02, 5.92, 3.86], "O76": [0.81, 6.73, 8.41], "O77": [0.7, 11.24, 0.86], "O78": [10.0, 7.54, 6.67], "O79": [10.16, 10.33, -0.39], "O80": [4.31, 3.11, 3.25], "O81": [2.22, 4.58, 9.08], "O82": [7.4, 7.52, 6.89], "O83": [6.23, 10.66, 1.88], "O84": [4.2, 1.37, 1.28], "O85": [5.68, 8.14, 5.05], "O86": [5.38, 10.52, 8.83], "O87": [10.32, 10.22, 5.98], "O88": [8.74, 9.53, 2.18], "O89": [1.95, 6.81, -0.15], "O90": [0.68, 8.61, 1.0], "Si91": [4.51, 7.39, 4.28], "Si92": [2.3, 8.82, 5.71], "Si93": [6.16, 6.86, 0.78], "Si94": [6.97, 8.68, 5.82], "Si95": [10.39, 0.79, 0.0], "Si96": [8.6, 9.83, 9.92], "Si97": [8.82, 6.91, 10.03], "Si98": [7.32, 9.5, 1.47], "Si99": [8.88, 4.2, 9.13], "Si100": [0.72, 1.46, 9.56], "Si101": [10.81, 3.46, 7.26], "Si102": [5.08, 2.83, 6.51], "Si103": [8.71, 6.62, 7.13], "Si104": [3.57, 9.97, 3.29], "Si105": [2.44, 3.81, 5.62], "Si106": [7.65, 4.93, 0.45], "Si107": [1.17, 5.21, 8.08], "Si108": [10.91, 8.87, 6.72], "Si109": [6.04, 3.24, 9.4], "Si110": [2.82, 3.57, 2.73], "Li111": [6.22, 8.79, 9.07]}}, "gap_in_hse06_ev": 4.17, "gap_in_r2scan_ev": 3.25, "levels": [{"charges": "+1/0", "above_valence_edge_in_hse06_ev": 3.25, "below_conduction_edge_in_hse06_ev": 0.92, "above_valence_edge_in_r2scan_ev": 2.6, "notes_on_hse06": ["Here a carrier lies mainly on the film's atoms beyond the defect's first neighbours at charge 0, in a trap that the film has anyway or that the defect made."]}], "states_in_hse06": [{"charge": "+1", "unpaired_electrons": 0, "lowest_of_the_charges_tried_at_fermi_levels": "below 3.25 eV", "formation_energy_in_r2scan_ev": -3.47, "correction_included_in_hse06_ev": 0.22, "bonds_of_the_added_Li": "O at 2.03, O at 2.06, O at 2.07, O at 2.13 Å", "unpaired_electrons_tried_in_either_method": [0], "starts": {"HSE06": 1, "r²SCAN": 7}, "largest_force_ev_per_angstrom": 0.04, "relaxed_positions_of_atoms_that_moved_over_0.15_angstrom": {"O63": [8.51, 8.37, 9.29], "O66": [6.62, 9.92, 6.67], "Li111": [6.7, 8.73, 8.36]}}, {"charge": "0", "unpaired_electrons": 1, "carriers": "some trapped elsewhere in the film", "lowest_of_the_charges_tried_at_fermi_levels": "above 3.25 eV", "formation_energy_in_r2scan_ev": -0.87, "bonds_of_the_added_Li": "O at 2.02, O at 2.05, O at 2.06, O at 2.13 Å", "atoms_with_most_spin": [{"atom": "Hf4", "spin": 0.31, "from_the_added_atom_angstrom": 8.5, "bonds": "O at 2.03, N at 2.06, N at 2.11, O at 2.23, O at 2.26 Å"}, {"atom": "Hf12", "spin": 0.25, "from_the_added_atom_angstrom": 5.2, "bonds": "N at 2.02, O at 2.10, N at 2.12, O at 2.15, N at 2.27 Å"}, {"atom": "N23", "spin": 0.1, "from_the_added_atom_angstrom": 6.1, "bonds": "Si at 1.73, Si at 1.76, Hf at 2.22, Hf at 2.27 Å"}], "unpaired_electrons_tried_in_either_method": [1], "starts": {"HSE06": 2, "r²SCAN": 15}, "largest_force_ev_per_angstrom": 0.03, "relaxed_positions_of_atoms_that_moved_over_0.15_angstrom": {"Hf12": [2.77, 0.39, 5.79], "N23": [2.24, 9.77, 4.36], "O63": [8.49, 8.38, 9.28], "O66": [6.63, 9.92, 6.65], "Li111": [6.7, 8.74, 8.33]}}]}